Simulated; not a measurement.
{"formula": "Sr2PuHfN4", "space_group": "P2/m", "property": "plasma frequency and Fermi velocity", "method": {"name": "r²SCAN", "program": "The DFT code and BoltzTraP2 26.3.1", "known_error": "In our tests on 28 metals, its plasma frequencies missed the measured ones by 13% in the median and were mostly too high, most of all in the magnets Fe and FeSn, at 1.7 and 2.6 times the measured."}, "notes": ["In reality an actinide's 5f bands are much changed by spin–orbit coupling and by correlation, which are left out, so these figures are only a rough guide wherever those bands reach the Fermi level.", "These are the figures of the magnetic order that is given, and can change much with that order.", "The remaining notes are on the crystal's structure and ground state.", "A partly filled 5f shell has several states in r²SCAN, and a calculation can end in one that is up to 0.1 eV per atom above the lowest, with another gap and another ranking of the magnetic orders. In our tests, r²SCAN's volumes for metals with moments on plutonium ran from 6% too small to 10% too large.", "The ground state's moments on plutonium are the spins alone, without the orbital moments that spin–orbit coupling brings. The real moments on plutonium, and their order, may be quite different, and in many such metals they vanish.", "DFT can miss strong correlation in the 5f bands of plutonium, so the real states at the Fermi level may be quite different.", "r²SCAN can give a metal moments that are too large, or that the real one lacks, and can choose the wrong order."], "caution": "Some of these results are doubtful; see the notes after them.", "structure": {"cell": {"a": 5.993, "b": 3.463, "c": 6.239, "beta": 108.48}, "sites": [["Sr", "1a", 0, 0, 0], ["Sr", "1e", 0.5, 0.5, 0], ["Pu", "1f", 0, 0.5, 0.5], ["Hf", "1g", 0.5, 0, 0.5], ["N", "2m", 0.2459, 0, 0.6997], ["N", "2n", 0.2753, 0.5, 0.3]], "relaxed_in": "r²SCAN", "starting_structure": "a calculated one from the Alexandria database"}, "values": {"plasma_frequency_eV": null, "rms_fermi_velocity_1e5_m_per_s": null, "resistivity_times_mean_free_path_1e-16_ohm_m2": null, "spin_polarisation_of_current_percent": null}, "ground_state": {"method": "r²SCAN", "program": "dft", "energy_above_hull_meV_per_atom": 35, "magnetic_order": "ferromagnetic", "kind_of_order_is_decided_in_this_method": false}, "notes_on_the_results": {"notes": ["The sums over the Fermi surface are at 300 K, without spin–orbit coupling. The plasma frequency is Drude's, unscreened. All electrons are taken to have one mean free path λ, which isn't calculated. Correlations that make electrons heavier are left out. The figures below failed a check, so they are only a guide, and aren't given as values.", "The plasma frequency is 0.43 eV at 3° from c, 0.29 at 3° from the normal to the bc plane and 0.23 along b, with a root mean square of 0.33. The root-mean-square velocity is 2.84 × 10⁵ m/s.", "The resistivity times λ is 837 × 10⁻¹⁶ Ω m² at 3° from c, 1700 at 3° from the normal to the bc plane and 2400 along b, with a harmonic mean of 1400. A product of over 999 isn't given as a value, since it is only rough, and the k-mesh's noise can make it far too low.", "The mean plasma frequency is 0.33 eV for the majority spin and 0.01 eV for the minority spin, which add in squares. In these sums the two spins have 0.01 and 0.00 states per eV and atom. With one relaxation time, the current's spin polarisation is 100%, in favour of the majority spin.", "With under 0.02 states per eV and atom at the Fermi level the sums are unsure, since the k-meshes may miss or misjudge such small pockets of carriers.", "These figures aren't settled: between the two densest k-meshes that were used, the lowest, the middle and the highest plasma frequency differ by 0.00, 0.01 and 0.06 eV, and their root mean square by 9%.", "These figures fail our check of the slopes at some points, where the interpolated ones are about 6% too shallow.", "The remaining notes are on the crystal's structure and ground state.", "The magnetic order is undecided, since the lowest states are too close to rank with confidence.", "The gap depends on the order: in r²SCAN and on the same k-points, another state, with opposed spins and no net moment, has a gap of 0.21 eV.", "The ground state's bands, in r²SCAN, touch or overlap only slightly, and that functional can close a real gap."]}, "run_times": {"this_property": ["r²SCAN single point with band energies, 21 runs (8 atoms, 960 k-points, spin-polarised): from 41 s (bands at 320 k-points) to 2.7 min (bands at 1,022 k-points) on 16 vCPUs, summing to 24 min.", "BoltzTraP2, band interpolation and Boltzmann transport, 3 runs (8 atoms, 6 bands): from 4 s (174 irreducible k-points) to 7 s (1,183 irreducible k-points) on 4 vCPUs (Intel Xeon), summing to 15 s.", "BoltzTraP2, band interpolation and Boltzmann transport, 2 runs (8 atoms, 6 bands): 26 s (3,318 irreducible k-points) and 3.1 min (9,198 irreducible k-points) on 32 vCPUs.", "Together these used 8.2 vCPU-hours."]}}